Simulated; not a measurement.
{"formula": "KTl2SbI6", "space_group": "R3", "property": "Mössbauer parameters", "of": {"nucleus": "121Sb"}, "method": {"name": "r²SCAN+rVV10", "program": "dft", "known_error": "In our tests its isomer shifts missed 16 measured ones by 0.5 mm/s on average, and its quadrupole couplings missed 83 measured ones of various elements, three of them Sb's, by 10% in the median."}, "notes": ["The parameters are for atoms at rest. Velocities are for the γ ray of 37.13 keV. The coupling is eQVzz, for the ground level's tabulated quadrupole moment Q of −543 mb (Stone, IAEA, INDC(NDS)-0833, 2021).", "The isomer shift is against InSb, from the density at the nucleus by a straight line that is fitted to the measured shifts of 16 sites. In our tests that line put InSb itself at +0.47 mm/s, and not at zero. How well it ranks similar crystals hasn't been tested.", "Spin–orbit coupling is left out, which can move the gradients at and beside Tl, Sb and I. In our tests it moved some heavy elements' by next to nothing, and Bi's in Bi₂Se₃ by over half.", "The remaining notes are on the crystal's structure and ground state.", "Without spin–orbit coupling, the gap in r²SCAN+rVV10 of a halide of Tl or Pb is typically about 10% too narrow.", "With spin–orbit coupling a gap in r²SCAN+rVV10 is usually too narrow, so it needn't be nearer the real one than the gap without."], "structure": {"cell": {"a": 8.647, "c": 20.725}, "sites": [["K", "3a", 0, 0, 0], ["Tl", "3a", 0, 0, 0.205], ["Tl", "3a", 0, 0, 0.726], ["Sb", "3a", 0, 0, 0.5138], ["I", "9b", 0.0095, 0.7271, 0.6021], ["I", "9b", 0.067, 0.3531, 0.0992]], "relaxed_in": "r²SCAN+rVV10", "starting_structure": "a calculated one from the Alexandria database"}, "values": {"sites": {"Sb": {"isomer_shift_mm_per_s": -8.58, "quadrupole_coupling_mm_per_s": 0.15, "Vzz_1e21_V_per_m2": -0.34, "asymmetry": 0, "Vzz_axis": "along c"}}}, "ground_state": {"method": "r²SCAN+rVV10", "program": "dft", "energy_above_hull_meV_per_atom": 61, "magnetic_order": "none"}, "notes_on_the_results": {"notes": ["By Löwdin's projections, Sb's valence shell holds 1.98 s and 2.37 p electrons, of which the p orbital along the axis of Vzz holds 0.79 electrons, and the two across it 0.79 each on average. These counts move charge from anions to cations, so they compare only between sites with like neighbours, and to about 0.03 electron. In our tests an imbalance of under 0.2 electron followed the gradient poorly. In a few test crystals an s electron was worth about −19 mm/s of shift, and a p electron +1."]}, "run_times": {"this_property": ["r²SCAN+rVV10 single point with electric field gradients (10 atoms, 98 k-points): 51 s on 4 vCPUs (Intel Xeon).", "r²SCAN+rVV10 single point (10 atoms, 98 k-points): 57 s on 4 vCPUs (Intel Xeon).", "Together these used 7.2 vCPU-minutes."]}}